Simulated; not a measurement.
{"step": "N2O* → NO* + N*", "covered_by": "CO*, 8 in the cell, or 7.8 a nm²", "face": "Ir(111)", "about": "Part of a network of reactions for the thermal atomic layer deposition of Ir on itself. The slab was cut from the crystal at rev-vdW-DF2's lattice (a = 3.859 Å), and is 11.1 Å thick, with its lowest 67% of atoms held. In rev-vdW-DF2's tests of this slab with Cl, CO and an adatom, a finer k-mesh than the energies' moved an energy of adsorption by up to 0.02 eV (1.0%), a wider cell (where the site was the same) by 0.05 eV (2.3%), and more held layers by 0.06 eV (2.9%), where the percentages are of those energies' mean size.", "method": "Plane-wave PAW DFT in our DFT code. rev-vdW-DF2 made the structures and vibrations, from starts that learned potentials proposed, and r²SCAN+rVV10, optB88-vdW and RPBE are single points on those structures. optB88-vdW is close kin to rev-vdW-DF2, so their agreement shows little. RPBE has no dispersion, so it binds large fragments too weakly, to the slab and to each other. A star marks what is adsorbed. Energies are electronic, with no zero-point energy unless they say so. PET-MAD ran with D3 dispersion. The slab is Ir96, with its lowest 64 atoms held, in a cell of 1.03 nm² by 27.5 Å, with a dipole correction. Its k-mesh is 2×2 shifted for structures and 3×3 shifted for energies, which are extrapolated from a Gaussian smearing of 0.2 eV. Each energy had a search for lower electronic states. rev-vdW-DF2's also tested for a magnet, and the other methods have spin only where it found one. In a bond or a structure the slab's atoms are marked (s) and the layer's (l), and z is from the slab's highest atom under the layer alone. Atoms count as bonded within 1.22 times the sum of their covalent radii plus 0.1 Å, and hollows of different stacking aren't told apart. Wavenumbers are with the slab held still, so by the reduced mass the stretch of a bond to one of its atoms is too low, by up to about half where that atom is much the lighter. The layer is held still too, so the stretch of a heavy atom's bond to one of its light atoms can be several times too low. The layer's copies are spectators, and whatever the equation names is added to them. Every structure has that same count, which stay whole on the slab but are arranged anew, and its energy is taken against the layer alone, as its own search arranged it, which needn't be the lowest way. What is added can squeeze the spectators into the rest of a small cell, which can cost more than on a wide face at this coverage. Only a metal atom that is added, bare or in a complex, may bond to spectators, and not if one of its ligands is their like. Any other bond to one counts as another species, and so as another step. Whether such a layer would form, or last at a process's temperature, isn't tested here. Each reactant and product is at its lowest found, in a cell of its own with the whole layer. But N2O* was sought by landing the free molecule, so a lower form may lie behind a barrier. A path may pass through such a form, and the values still count from the given one.", "the_layer_alone_in_rev-vdW-DF2": {"copies_by_their_bonds": {"C to 1 Ir": 8}}, "search": "The learned potential PET-MAD began 18 scans and 40 guesses with the bonds half made, tried tops in 96 further arrangements of the spectators, and refined the lowest. DFT tried 2 of its lowest paths, and a lower one may exist. Moves between sites, of the spectators too, are taken to be faster than the step.", "known_errors": ["Against 15 barriers of small molecules on Ru, Rh, Ir and NiAl, derived from measurements (three are those of functionals that match molecular beams, one of them RPBE), the mean absolute error was 0.41 eV (46% of the mean size) in rev-vdW-DF2, 0.50 (55%) in r²SCAN+rVV10, 0.35 (39%) in optB88-vdW and 0.16 (18%) in RPBE. On average rev-vdW-DF2 put the 7 from the gas 0.56 eV (77%) too low, the 5 splittings on the surface 0.29 eV (31%) too low and the 3 recombinations 0.28 eV (22%) too high. In rev-vdW-DF2, 29 differences between them of over 0.2 eV (0.87 on average) were 58% off, and 86% had the right sign. So rev-vdW-DF2 missed our pass mark (0.2 eV and 25%, with differences under 50% off and 85% right in sign). RPBE met it. Trends between faces are barely tested. No measured case had a halogen, a precursor or a large ligand, or was on Mo or a silicide.", "That check is of clean faces. Among spectators only two values were checked, water's binding among O on Ru and CO's barrier to burning among O on Rh (with 0.44 of a layer, against the measured 0.5), and the mean absolute error was 0.18 eV (20% of the mean size) in rev-vdW-DF2, 0.33 (37%) in r²SCAN+rVV10, 0.18 (21%) in optB88-vdW and 0.27 (30%) in RPBE. These are too few for a pass.", "A lower arrangement may exist. A fragment that is no step's reactant has seldom had such a start.", "Of 161 random states and tops on covered faces, a search twice as long from another seed found one lower by over 0.1 eV for 29 (18%), by 1.12 eV at most, and only a higher one for 25. It found one for 1 of the 2 that had none.", "In 14 random cases with no spin in the narrower cells, VASP's r²SCAN+rVV10 gave the saddles' heights over their two ends within 0.008 eV of this program's on average (1.0% of their mean size), and 0.04 eV at worst."], "outcome": "The top is a saddle that was converged on DFT's forces, with a negative curvature along its mode. DFT relaxations from its two sides gave the structures before and after it. Those could stop at 0.05 eV/Å, so either may be a shelf and no true minimum.", "top_above_the_reactants_eV": {"covered": {"rev-vdW-DF2": 0.59, "r²SCAN+rVV10": 0.68, "optB88-vdW": 0.61, "RPBE": 0.54, "range": "0.14 eV, 23% of their mean size (0.09 eV without RPBE)"}, "clean": {"rev-vdW-DF2": 0.31, "r²SCAN+rVV10": 0.38, "optB88-vdW": 0.37, "RPBE": 0.33}}, "top_above_the_free_molecule_eV": {"covered": {"rev-vdW-DF2": 0.41, "r²SCAN+rVV10": 0.26, "optB88-vdW": 0.4, "RPBE": 1.66, "range": "1.40 eV, 205% of their mean size (0.15 eV without RPBE)", "signs": "agree"}, "clean": {"rev-vdW-DF2": -0.25, "r²SCAN+rVV10": -0.36, "optB88-vdW": -0.22, "RPBE": 0.59}}, "top_above_the_products_eV": {"covered": {"rev-vdW-DF2": 1.54, "r²SCAN+rVV10": 1.63, "optB88-vdW": 1.44, "RPBE": 1.36, "range": "0.27 eV, 18% of their mean size (0.19 eV without RPBE)"}, "clean": {"rev-vdW-DF2": 1.67, "r²SCAN+rVV10": 1.81, "optB88-vdW": 1.61, "RPBE": 1.5}}, "reaction_energy_eV": {"covered": {"rev-vdW-DF2": -0.95, "r²SCAN+rVV10": -0.95, "optB88-vdW": -0.83, "RPBE": -0.82, "range": "0.13 eV, 15% of their mean size (0.12 eV without RPBE)", "signs": "agree"}, "clean": {"rev-vdW-DF2": -1.36, "r²SCAN+rVV10": -1.42, "optB88-vdW": -1.24, "RPBE": -1.17}}, "rise_of_the_top_from_the_clean_face_eV": {"rev-vdW-DF2": 0.66, "r²SCAN+rVV10": 0.62, "optB88-vdW": 0.62, "RPBE": 1.07, "range": "0.45 eV, 61% of their mean size (0.04 eV without RPBE)", "signs": "agree"}, "entrance": "PET-MAD pressed the molecule through the layer onto the slab and lifted it off in several ways, and DFT relaxed only the highest point of the lowest one or two, with the height of its centre held and springs that keep its bonds from stretching far, which can raise it. A point whose layer then moved by over 0.8 Å is passed over, so the easiest way in may be lower. It lay 6.3 Å from the slab, and at -0.07 eV against the free molecule in rev-vdW-DF2. So no clear barrier over the gas was seen, but the potential may hide one further in.", "rates": {"about": "By transition-state theory, at kT/h over the highest in free energy of the top and the two sides, with no tunnelling, diffusion or count of equivalent paths. Where two fragments meet, a constant is per site, and is to be multiplied by both coverages. The adsorbate's atoms vibrate harmonically on a rigid slab, with imaginary modes and those under 50 cm⁻¹ raised to that, which understates the entropy of what is loosely bound. They leave out the layer's own vibrations and the entropy of its arrangements.", "°C": [200, 300, 400], "forward": {"rev-vdW-DF2_zero_point_change_to_the_top_eV": -0.04, "rev-vdW-DF2_prefactor_over_the_top_at_300_°C_per_s": "1.3e+13", "log10_rate_constant_per_s": {"rev-vdW-DF2": [7.1, 8.2, 9.0], "r²SCAN+rVV10": [6.2, 7.5, 8.3], "optB88-vdW": [6.9, 8.1, 8.8], "RPBE": [7.7, 8.7, 9.4], "range": [1.5, 1.2, 1.1], "range_without_RPBE": [0.9, 0.7, 0.7]}}, "backward": {"rev-vdW-DF2_zero_point_change_to_the_top_eV": -0.03, "rev-vdW-DF2_prefactor_over_the_top_at_300_°C_per_s": "2.5e+13", "log10_rate_constant_per_s": {"rev-vdW-DF2": [-2.8, 0.1, 2.1], "r²SCAN+rVV10": [-3.7, -0.7, 1.4], "optB88-vdW": [-1.7, 1.0, 2.9], "RPBE": [-0.9, 1.6, 3.4], "range": [2.8, 2.3, 2.0], "range_without_RPBE": [2.0, 1.7, 1.5]}}, "from_the_gas": {"about": "Of an ideal gas that is trapped at every collision, and then either leaves or takes this step, on 15 sites a nm². It assumes a free way to where the path begins, which may be a ready hole in the layer, so the real chance may be orders of magnitude lower.", "collisions_per_site_and_s_at_10_Pa": [12000.0, 11000.0, 10000.0], "log10_chance_per_collision_if_the_way_in_is_free": {"rev-vdW-DF2": [-7.7, -6.9, -6.3], "r²SCAN+rVV10": [-6.1, -5.5, -5.1], "optB88-vdW": [-7.6, -6.8, -6.2], "RPBE": [-20.9, -17.8, -15.6], "range": [14.8, 12.3, 10.5], "range_without_RPBE": [1.6, 1.4, 1.2]}}}, "in_rev-vdW-DF2": {"apart": {"N2O*": "N to 1 Ir; O to 1 Ir", "N*": "N to 3 Ir", "NO*": "N to 3 Ir"}, "along_the_path": {"before": {"eV_against_the_top_on_the_structures_mesh": -0.18, "parting_N1–N2_Å": 1.8, "bonded": "N to 3 Ir"}, "top": {"eV_against_the_top_on_the_structures_mesh": 0.0, "parting_N1–N2_Å": 2.27, "bonded": "N to 3 Ir; N to 1 Ir"}, "after": {"eV_against_the_top_on_the_structures_mesh": -0.18, "parting_N1–N2_Å": 2.51, "bonded": "N to 3 Ir; N to 1 Ir"}}, "at_the_top": {"bonds_to_the_slab_Å": {"N1–Ir(s)": [1.91, 1.93, 2.04], "N2–Ir(s)": [2.23]}, "own_bonds_Å": {"N2–O3": 1.16}, "bader_charge_e": -0.74, "bader_charges_e": {"N1": -0.72, "N2": 0.35, "O3": -0.37}, "work_function_eV": {"the_layer_alone": 6.23, "with_it": 6.11}, "wavenumbers_cm-1": "107i 83 145 184 370 454 507 583 1693", "to_the_nearest_spectators_Å": ["N2–C(l) 2.84", "N2–C(l) 2.93", "O3–O(l) 3.13"], "structure_Å": "N1 0.00 0.00 0.97; N2 -0.35 1.87 2.21; O3 -1.39 1.65 2.66; Ir(s) -1.42 -0.58 -0.20; Ir(s) 1.36 -0.60 -0.22; Ir(s) -0.08 1.79 0.00; C(l) 1.59 3.91 1.79; C(l) -1.95 4.28 1.77; O(l) -3.91 -0.17 2.95"}}, "notes": ["In RPBE the reactant lies above the free molecule at this structure, so barriers and rates from that state mean little there."], "run_times": ["a search for a fragment's layers with the learned potential PET-MAD (136 atoms): 3,047 s on 16 vCPUs (AMD EPYC).", "anneals by molecular dynamics, and relaxations with a learned potential, and not DFT (112 atoms): 83 s on one shared H100.", "relaxations with a learned potential, and not DFT (112 atoms): 2 s on one shared H100.", "rev-vdW-DF2 relaxation of a slab in our DFT code, 5 runs (112 atoms): 79 to 112 s each on 16 vCPUs (AMD EPYC).", "rev-vdW-DF2 single point on a slab in our DFT code, with a search for lower electronic states, 3 runs (112 to 115 atoms): 47 to 717 s each on 16 vCPUs (AMD EPYC).", "a search for a fragment's poses with the learned potential PET-MAD (99 atoms): 608 s on 16 vCPUs (AMD EPYC).", "a search for a step's saddles with the learned potential PET-MAD, 2 runs (99 to 115 atoms): 601 to 1,808 s each on 16 vCPUs (AMD EPYC, Intel Xeon).", "a search for a fragment's poses among spectators with the learned potential PET-MAD (115 atoms): 1,184 s on 16 vCPUs (Intel Xeon).", "rev-vdW-DF2 search for a saddle and its ends in our DFT code, with the learned potential PET-MAD choosing the steps (115 atoms): 1,549 s on 16 vCPUs (AMD EPYC).", "r²SCAN+rVV10 single point on a slab in our DFT code, with a search for lower electronic states, 2 runs (112 to 115 atoms): 358 to 647 s each on 16 vCPUs (AMD EPYC, Intel Xeon).", "optB88-vdW single point on a slab in our DFT code, with a search for lower electronic states, 2 runs (112 to 115 atoms): 68 to 72 s each on 16 vCPUs (AMD EPYC).", "RPBE single point on a slab in our DFT code, with a search for lower electronic states, 2 runs (112 to 115 atoms): 49 to 103 s each on 16 vCPUs (AMD EPYC).", "rev-vdW-DF2 force constants of an adsorbate by finite differences in our DFT code (115 atoms): 442 s on 16 vCPUs (AMD EPYC)."]}